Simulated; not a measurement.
{"property": "migration barrier of a dopant or an impurity", "host": "GaP", "host_structure": "zinc-blende", "guest": "Sn", "defect": "interstitial Sn", "charge": 0, "unpaired_electrons": 0, "choice_of_charge": "A rough first look in r²SCAN tried the charges +4, +2 and 0, and set aside +4, for which it had no lowest form that held its carriers. This one was taken as the lowest of the rest over part of the gap. It needn't be the stable one at a given Fermi level.", "definition": "The highest point of the lowest path that was found on which the guest can travel without end in at least one direction, counted from the defect's lowest form (a form is a relaxed local minimum), at a fixed charge and spin. As for diffusion in equilibrium, the path needn't pass through that form, though a guest that starts there has to get out of it first. The guest may take a host atom's site while that atom stays beside it (within 3.3 Å for the lowest form, unless the path has a lower one, and about 4.7 Å on the way, or 0.3 Å more in the larger cell). It leaves out the energy to form the defect, and any trapping at others.", "method": "Plane-wave PAW DFT in our DFT code, on the host's r²SCAN lattice, with the supercell fixed and all atoms free. Forms were relaxed from many starts and joined by climbing-image elastic bands, in r²SCAN at 420 eV, in 64 sites with 2×2×2 k-points. The search then went on from its low forms and hops in 216 sites with one mean-value k-point. In all it took 167 relaxations and 157 bands in r²SCAN. r²SCAN's barrier is from single points on the deciding structures, at 520 eV with 2×2×2 k-points. HSE06's adds to each of those the change from r²SCAN to HSE06 in the 64-site cell, where both relaxed the forms and the bands. HSE06 had no search of its own. The barrier has no spin polarisation. Single points at 420 eV, with the searches' k-points, then tested the lowest form and the highest saddle against r²SCAN's triplet and, if that lay under 2.5 eV above, against a start with opposite spins. Warnings about magnetism can come from those. There is no zero-point, thermal, spin–orbit or added dispersion term.", "known_errors": "Against measured barriers of interstitials, r²SCAN missed 13 in covalent semiconductors, mostly silicon, by 0.11 eV on average (at worst 0.75 too low); 5 of H, Li and He in TiO₂, SnO₂ and In₂O₃ by 0.42 eV on average (at worst 1.15 too low); and 10 loosely measured ones, most in nitrides, by 0.43 eV on average (at worst 1.15 too low). HSE06 did about as well. None was of a halogen or in HfO₂, ZrO₂ or Al₂O₃, and a measured barrier can include trapping or be along a harder direction. The search can miss a lower form or path. A second one, with other random starts and twice the effort, moved 3 of 97 barriers by over 0.1 eV. VASP, on the same structures, came within 0.02 eV of 18 r²SCAN barriers of closed-shell defects in hosts with a gap, on average, and 0.11 at worst.", "migration_barrier_eV": {"r2SCAN": 1.08, "HSE06": 1.09}, "r2SCAN_barrier_is_for_travel": "in all three dimensions, to within about 0.05 eV", "directions": {"about": "These are r²SCAN's as relaxed, and those by extent count from form A. Directions and planes are in the conventional cell, and stand for their equivalents, which together may span more dimensions than one path does. All but the lowest had a lighter search, and so are upper bounds.", "r2SCAN_barriers_by_extent_of_travel_eV": {"in all three dimensions": 1.09}}, "path": {"about": "Structures and energies here are r²SCAN's as relaxed, before the final single points, and energies count from form A. A letter stands for all of a form's copies by symmetry, and a hop may be taken either way. Up to five of the lowest forms are listed, with those on the path. Other atoms than those named may lie well off their sites. A hop's end can differ from its form's energy, since with few k-points the copies do, and since nearly alike structures count as one form.", "forms": {"A": {"r2SCAN_energy_eV": 0.0, "is": "Sn on a site of P, with a displaced P atom 2.5 Å from it. Nearest to the guest are 3 Ga at 2.51 to 2.59 Å, 1 P at 2.55 Å and 1 Ga at 2.89 Å."}, "B": {"r2SCAN_energy_eV": 0.33, "is": "Sn on a site of Ga, with a displaced P atom 3.0 Å from it, and a host atom on another element's site. Nearest to the guest are 3 P at 2.51 to 2.55 Å, 1 Ga at 2.56 Å and 1 P at 3.01 Å."}, "C": {"r2SCAN_energy_eV": 0.36, "is": "Sn on a site of P, with a displaced P atom 2.6 Å from it. Nearest to the guest are 4 Ga at 2.54 to 2.74 Å and 1 P at 2.63 Å."}, "D": {"r2SCAN_energy_eV": 0.5, "is": "Sn 0.3 Å from a site of P, with a displaced P atom 2.4 Å from it. Nearest to the guest are 1 P at 2.44 Å, 2 Ga at 2.51 to 2.52 Å and 2 Ga at 2.79 to 2.80 Å."}, "E": {"r2SCAN_energy_eV": 0.59, "is": "Sn between the sites, with a displaced Ga atom 2.8 Å from it. Nearest to the guest are 3 P at 2.49 to 2.62 Å and 4 Ga at 2.83 to 2.97 Å."}, "F": {"r2SCAN_energy_eV": 0.95, "is": "Sn between the sites. Nearest to the guest are 1 Ga at 2.42 Å, 2 P at 2.49 to 2.54 Å and 3 Ga at 2.90 to 3.02 Å."}, "G": {"r2SCAN_energy_eV": 0.98, "is": "Sn between the sites. Nearest to the guest are 1 Ga at 2.42 Å, 1 P at 2.48 Å, 1 Ga at 2.66 Å and 2 P at 3.00 Å."}, "H": {"r2SCAN_energy_eV": 1.05, "is": "Sn 0.6 Å from a site of P, with a displaced P atom 3.2 Å from it. Nearest to the guest are 4 Ga at 2.48 to 2.52 Å."}}, "hops": [{"hop": 1, "between": ["A", "H"], "largest_moves": "Ga by 1.2 Å and Sn by 0.6 Å", "r2SCAN_energies_along_it_eV": [0.0, 0.26, 0.85, 1.13, 1.09], "is_the_highest": true}, {"hop": 2, "between": ["G", "A"], "largest_moves": "P by 1.9 Å and Sn by 1.6 Å", "r2SCAN_energies_along_it_eV": [0.98, 0.93, 0.74, 0.58, 0.5, 0.35, 0.15, 0.03]}, {"hop": 3, "between": ["G", "F"], "largest_moves": "Ga by 0.8 Å and Sn by 0.6 Å", "r2SCAN_energies_along_it_eV": [0.98, 1.05, 1.02, 0.98, 0.96]}, {"hop": 4, "between": ["A", "A"], "largest_moves": "P by 1.7 Å", "r2SCAN_energies_along_it_eV": [0.06, 0.11, 0.5, 0.89, 0.62, 0.26, 0.1, 0.06]}], "a_sequence_of_hops_that_repeats": [1, 1, 2, 3, 3, 2, 4], "at_the_highest_saddle": "Nearest to the guest are 4 Ga at 2.48 to 2.54 Å and 1 P at 3.10 Å.", "in_HSE06": "Its value is from another path than this one, which comes close in r²SCAN."}, "r2SCAN_as_relaxed_by_sites_in_the_supercell_eV": {"64": 1.06, "216": 1.09, "64, for the larger cell's form and saddle": 1.07}, "structures": {"about": "The cells are the host's r²SCAN ones. The atoms are those within 4.5 Å of the guest, in Å from it, as r²SCAN relaxed them. The saddle needn't lie beside the lowest form.", "space_group": "F-43m (216)", "conventional_cell_ang": [[5.451, 0.0, 0.0], [0.0, 5.451, 0.0], [0.0, 0.0, 5.451]], "supercell_ang": [[0.0, -16.353, 0.0], [-16.353, 0.0, 0.0], [0.0, 0.0, -16.353]], "lowest_form": ["Sn 0.00 0.00 0.00", "Ga 1.48 1.49 1.38", "Ga -1.44 -1.54 1.42", "P -2.30 1.02 -0.40", "Ga 1.36 -1.43 -1.67", "Ga -1.25 1.17 -2.33", "P 2.67 -2.73 -0.14", "P 2.75 -0.02 2.67", "P 0.03 2.74 2.73", "P -2.78 -0.07 2.71", "P 2.80 2.74 -0.08", "P -2.75 -2.80 -0.08", "P 0.00 -2.84 2.72", "P 2.78 -0.04 -2.90", "P -0.01 -2.85 -2.92", "P 0.16 2.78 -3.03", "P -2.91 2.93 0.31", "P -2.76 -0.30 -3.20", "Ga -1.37 1.31 4.01", "Ga 1.36 -1.41 4.00", "Ga 4.06 -1.39 1.25", "Ga -4.02 -1.34 -1.43"], "highest_saddle": ["Sn 0.00 0.00 0.00", "Ga 1.34 -1.31 -1.63", "Ga -1.84 -1.11 1.31", "Ga 1.15 1.82 1.31", "Ga -0.74 1.43 -1.95", "P -2.68 1.30 -0.83", "P 2.44 0.33 2.63", "P -0.35 -2.45 2.62", "P 2.57 -2.58 -0.12", "P -0.28 -2.47 -2.88", "P 2.48 0.30 -2.92", "P 2.47 3.10 -0.14", "P -3.11 -2.46 -0.13", "P -0.34 3.07 2.62", "Ga 1.04 -3.78 1.24", "P -3.13 0.33 2.64", "Ga 3.78 -1.06 1.23", "Ga 1.02 -1.05 3.94", "P -3.23 0.33 -2.82", "Ga -1.68 -3.77 -1.48", "Ga 3.78 1.67 -1.50", "P -0.11 3.25 -3.09"]}, "warnings_in_any_run_including_those_set_aside": {"cutoff_below_recommended": "The cutoff of 420 eV is below the recommended 500 eV.", "neb_end_point": "The first end point has a residual force of 0.266 eV/Å, so the barrier from this end point is underestimated.", "barrier_in_doubt": "The path is highest at an end point, so it has no barrier, to the accuracy of force_tolerance.", "lost_moment": "An atom or the cell lost its initial magnetic moment."}, "run_times": ["a first look at one charge, with several r²SCAN relaxations side by side, in our DFT code (65 atoms): 535 s on 16 vCPUs (AMD EPYC).", "a stretch of the search, which is many r²SCAN relaxations and elastic bands, in our DFT code, 11 runs (65 to 217 atoms): 4,247 to 6,671 s each on 16 vCPUs (AMD EPYC).", "r²SCAN single point, in our DFT code, 2 runs (65 atoms): 49 to 52 s each on 16 vCPUs (AMD EPYC).", "r²SCAN single point, at the higher cutoff and on the finer mesh, in our DFT code, 6 runs (217 atoms): 226 to 347 s each on 16 vCPUs (AMD EPYC, Intel Xeon).", "relaxations in r²SCAN and then in HSE06, in our DFT code (65 atoms): 230 s on 16 vCPUs (Intel Xeon).", "elastic bands in r²SCAN and then in HSE06, with their ends' relaxations, in our DFT code, 5 runs (65 atoms): 806 to 1,758 s each on 16 vCPUs (AMD EPYC, Intel Xeon).", "HSE06 single point, in our DFT code (65 atoms): 127 s on 16 vCPUs (AMD EPYC).", "r²SCAN single points that test a closed shell against spin-polarised states, in our DFT code (217 atoms): 613 s on 16 vCPUs (AMD EPYC).", "r²SCAN and HSE06 single points that test a closed shell against spin-polarised states, in our DFT code, 2 runs (65 atoms): 705 to 839 s each on 16 vCPUs (AMD EPYC)."]}